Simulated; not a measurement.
{"property": "binding of a point defect to a dislocation", "host": "InP", "host_structure": "zinc-blende", "dislocation": "Lomer edge dislocation", "burgers_vector": "1/2⟨110⟩, 4.18 Å long", "line": "⟨110⟩", "glide_plane": "{001}", "core": "P core", "form": "5/7 ring (rings as seen along the line)", "defect": "Te in place of P", "definition": "The defect's energy in the perfect crystal less that at its best place found at the core, each over the same cell without it, so that a positive value means attraction. The defect is defined by the atoms added and removed, and may take any shape. The main value has the Fermi level at the middle of each method's own gap, and on each side the charge that HSE06 makes stable there, among those found. The cores' own bands keep their filling.", "cell": "A periodic cell of 560 atoms, 16.7 Å long along the line, has two straight dislocations of opposite sign. Each lies 21 Å from the nearest other, and the cell was strained to cancel its mean stress, except along the line. The two cores are chemically unlike, and can carry opposite charges, which shifts each one's electrostatic potential. One dislocation takes the defect.", "method": "Plane-wave PAW DFT in our DFT code, at 0 K, with no vibrations or spin–orbit coupling. Every run has a cutoff of 330 eV (the middle of its fade, and below the program's default for many elements) and Gaussian smearing of 0.01 eV. r²SCAN relaxed the structures, at its own lattice. The values in HSE06 and a dielectric-dependent r²SCAN hybrid (10.3% exact exchange, which is 1/ε∞ in r²SCAN) are single points on those. Each supercell's energy follows our DFT code's search for lower electronic states, magnetic ones included. The reference is a perfect supercell of 576 atoms with the same length along the line. Forces are under 0.02 eV/Å, at the k-point (¼, ¼, ¼). Charged cells have Kumagai and Oba's correction, with r²SCAN's static permittivity (a mean of 12.7), and the two cells are aligned by the potential at the atoms farthest from the cores. A charge counts only where our own test finds its carriers bound to the defect, and not spread through the cell or along a core. A carrier that only a hybrid's own relaxation would trap is missed.", "search": "At the core the learned potential PET-MAD made 55 relaxations, from unlike sites and from random leaps. At each charge of the main search another learned potential relaxed 34 starts. DFT relaxed 13 structures: the lowest of those and some sites picked for their strain or bonding, and at other charges its own lowest and some with a bond opened. The perfect crystal was searched likewise, with 3 in DFT.", "known_errors": "This kind of calculation missed its small check against measurements. In Si, r²SCAN binds neutral O 44% and neutral B 90% more strongly than measured, and neutral Au 53% more weakly, though measurements average over sites. A weaker check of sites, mostly against images of nitride alloys, passed with 9 of 10: in eight cases in GaN, AlN and diamond (four from one experiment) r²SCAN puts the solute on the observed side of the core, as its size alone would, and in GaN it picks the dislocation that gathers more Al, but not the one that gathers more Mg. Binding energies in other hosts, and the charge levels, are unchecked. In 15 repeats, a cell with 1.8 times the atoms changed r²SCAN's binding by 0.025 eV (3%) on average, and by up to 0.08 eV (20%) for a charged dopant in GaAs. In 5, a longer line changed it by 0.016 eV (1%) on average. In 29 random cases, two searches from different seeds, one twice as wide and neither with exchanges of atoms, gave main values within 0.05 eV in 25. For a vacancy and an interstitial in SiC they differed by 0.6 and 0.7 eV (19 and 66%). In 6 cases the energy at some charge differed by over 0.1 eV, so the other charges and the levels are less sure. On 67 bindings in 14 semiconductors, r²SCAN in VASP differed by 0.024 eV (2%) on average, and at most by 0.18 eV (43%), for Cu in InP. That leaves out five in which VASP ended in another spin state, and those in which it gave no value. In 58 tests of r²SCAN, PBEsol and RPBE on small cells, these settings gave forces within 0.5% of those at 600 eV with the default cores.", "doubts": ["A charged defect's binding here includes the electrostatic potential of a charged line, which depends on the distance to the other core, and in a real crystal on its screening.", "Some of these results are doubtful; see the notes after them."], "charge": {"at_the_core": 1, "in_the_perfect_crystal": 1}, "by_place": {"about": "r²SCAN's binding at each unlike place that it relaxed, with the charge +1 there and in the perfect crystal. ", "columns": ["x from the core's middle (Å)", "y", "the clean site's volume (% over the crystal's)", "nearest atoms", "binding (eV)"], "rows": [[-9.1, -0.3, 1.4, "4 In at 2.83–2.99 Å"], [4.9, -0.2, 3.1, "4 In at 2.85–3.05 Å", 0.12], [2.3, -3.2, 9.9, "4 In at 2.88–3.07 Å", 0.05], [10.4, -9.3, -0.3, "4 In at 2.84–2.87 Å", -0.01, "between the dislocations"], [1.1, 0.2, -3.0, "1 P + 3 In at 2.53–2.91 Å", -0.63], [0.0, 3.5, -10.0, "4 In at 2.76–2.79 Å", -0.64]]}, "structures_in_r²SCAN": {"about": "Of the main states. Atoms are given in Å from the guest, with z along the line, and at the core y normal to {001}. The crystal's nearest neighbours are 2.56 Å apart. A Löwdin charge depends on its basis, and suits only a comparison of the two places.", "clean_core": {"period_ang": 4.18, "in_8.35_ang_of_line": {"rings_of_3_4_5_or_7_atoms": {"5": 4, "7": 4}, "atoms_without_their_four_usual_neighbours": {"P bonded to 3 In and 1 P": 4}}, "shortest_and_longest_bonds_ang": {"In–P": [2.47, 2.72], "P–P": [2.23, 2.23]}, "least_and_greatest_bond_angle_deg": [92, 129]}, "at_the_core": {"ang_from_the_core's_middle": 9.1, "side": "level with its middle", "clean_site's_Voronoi_volume_percent_over_the_crystal's": 1.4, "clean_site's_neighbours": {"In": 4}, "electron's_potential_energy_at_the_clean_site_over_the_far_atoms'_eV": -0.04, "nearest_atoms": "4 In at 2.83–2.99 Å", "ang_off_its_site": 0.09, "host_atoms_that_moved_over_0.3_bonds": 0, "Lowdin_charge_e": 0.03, "moment_added_to_the_cell_muB": 0.0, "charge_correction_eV": 0.05, "atoms": ["Te 0.00 0.00 0.00", "In -2.29 -1.65 0.00", "In -0.63 1.61 -2.32", "In -0.63 1.61 2.32", "In 2.44 -1.72 0.00", "P 1.42 3.02 -2.10", "P 1.42 3.02 2.10", "P -1.71 -3.00 -2.10", "P -1.71 -3.00 2.10", "P 4.20 0.07 0.00", "P -0.11 -0.01 -4.22", "P -0.11 -0.01 4.22", "P -4.34 -0.02 0.00", "In 3.53 1.47 2.10", "In 3.53 1.47 -2.10", "P 2.51 -3.05 2.15", "P 2.51 -3.05 -2.15"]}, "in_the_perfect_crystal": {"nearest_atoms": "4 In at 2.86 Å", "ang_off_its_site": 0.0, "host_atoms_that_moved_over_0.3_bonds": 0, "Lowdin_charge_e": 0.07, "moment_added_to_the_cell_muB": 0.0, "charge_correction_eV": 0.06, "atoms": ["Te 0.00 0.00 0.00", "In -1.35 0.96 -2.33", "In -1.35 0.96 2.33", "In 2.69 0.96 0.00", "In 0.00 -2.86 0.00", "P 0.01 -0.01 -4.22", "P 0.01 -0.01 4.23", "P 3.66 -0.01 -2.13", "P 3.66 -0.01 2.13", "P 1.23 -3.45 2.13", "P 1.23 -3.45 -2.13", "P 2.43 3.47 0.00", "P -2.46 -3.45 0.00", "P -1.22 3.47 -2.11", "P -3.68 -0.01 2.11", "P -3.68 -0.01 -2.11", "P -1.22 3.47 2.11"]}}, "notes_on_the_results": {"doubts": ["So whatever happens over about 5 Å from a core may owe more to the cell than to a lone dislocation."]}, "run_times": ["r²SCAN relaxation of the host alone in the dipole's cell, with a search for lower electronic states, in our DFT code (560 atoms): 52 s on one H200.", "a search of a defect's sites and shapes, with the learned potential PET-MAD, 2 runs (560 to 576 atoms): 143 to 162 s each on 16 vCPUs (AMD EPYC, Intel Xeon).", "r²SCAN relaxation of the defect in the dipole's cell, with a search for lower electronic states, in our DFT code, 13 runs (560 atoms): 51 to 131 s each on one H100.", "relaxations with a learned potential, and not DFT, 6 runs (560 to 576 atoms): 2 to 8 s each on one shared H100.", "HSE06 single point of the defect in the dipole's cell, with a search for lower electronic states, in our DFT code, 2 runs (560 atoms): 125 to 132 s each on one H100.", "HSE06 single point of the host alone in the dipole's cell, with a search for lower electronic states, in our DFT code (560 atoms): 99 s on one H200.", "r²SCAN relaxation of carriers that the clean core traps, in the dipole's cell, with a search for lower electronic states, in our DFT code, 2 runs (560 atoms): 76 to 107 s each on one H200.", "dielectric-dependent r²SCAN hybrid single point of the defect in the dipole's cell, with a search for lower electronic states, in our DFT code (560 atoms): 157 s on one H100.", "dielectric-dependent r²SCAN hybrid single point of the host alone in the dipole's cell, with a search for lower electronic states, in our DFT code (560 atoms): 132 s on one H200.", "r²SCAN relaxation of the host alone in the perfect supercell, with a search for lower electronic states, in our DFT code (576 atoms): 46 s on one H100.", "r²SCAN relaxation of the defect in the perfect supercell, with a search for lower electronic states, in our DFT code, 3 runs (576 atoms): 53 to 68 s each on one H100.", "HSE06 single point of the defect in the perfect supercell, with a search for lower electronic states, in our DFT code (576 atoms): 140 s on one H100.", "HSE06 single point of the host alone in the perfect supercell, with a search for lower electronic states, in our DFT code (576 atoms): 111 s on one H200.", "dielectric-dependent r²SCAN hybrid single point of the defect in the perfect supercell, with a search for lower electronic states, in our DFT code (576 atoms): 183 s on one H100.", "dielectric-dependent r²SCAN hybrid single point of the host alone in the perfect supercell, with a search for lower electronic states, in our DFT code (576 atoms): 148 s on one H200."]}